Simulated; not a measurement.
{"formula": "Ag2SnGeBr6", "space_group": "R3", "property": "relaxed structure and formation energy", "method": {"name": "r²SCAN+rVV10", "program": "dft"}, "notes": ["The values with spin–orbit coupling rest on a further run, with no atom moved. All the others leave it out.", "The hull is built from a list of measured and predicted phases of these elements, in the same method. Most of those were relaxed by a learned potential and then loosely by DFT, which in a few left the potential's cell as it was.", "In our tests the cohesive energies of 22 transition metals missed by 0.4 eV per atom on average, and a compound carries its elements' errors in proportion.", "A label such as Ag1 counts that element's sites, in the structure's order.", "Our list of phases has no other structure of this formula, so none was compared.", "r²SCAN+rVV10 puts Cu's and Ag's filled d levels too high, so such a compound's gap is typically 1 to 2 eV too narrow, and can close."], "structure": {"cell": {"a": 7.273, "c": 19.848}, "sites": [["Ag", "3a", 0, 0, 0], ["Ag", "3a", 0, 0, 0.4842], ["Sn", "3a", 0, 0, 0.1812], ["Ge", "3a", 0, 0, 0.6692], ["Br", "9b", 0.0038, 0.3097, 0.0956], ["Br", "9b", 0.0224, 0.6299, 0.2612]], "relaxed_in": "r²SCAN+rVV10", "before_relaxation": {"source": "a calculated one from the Alexandria database", "space_group": "R3", "cell": {"a": 7.413, "c": 20.273}, "sites": [["Ag", "3a", 0, 0, 0], ["Ag", "3a", 0, 0, 0.4821], ["Sn", "3a", 0, 0, 0.1842], ["Ge", "3a", 0, 0, 0.6735], ["Br", "9b", 0.0042, 0.3067, 0.1003], ["Br", "9b", 0.0277, 0.638, 0.2675]]}}, "values": {"formation_energy_eV_per_atom": -0.556, "energy_above_hull_meV_per_atom": 37, "cohesive_energy_eV_per_atom": 2.83, "band_gap_eV": 2.49, "gap_is_direct": false, "least_direct_gap_eV": 2.6, "density_g_per_cm3": 4.86, "volume_Å3_per_atom": 30.3, "magnetic_order": "none", "formation_energy_with_spin_orbit_eV_per_atom": -0.549, "band_gap_with_spin_orbit_eV": 2.41, "least_direct_gap_with_spin_orbit_eV": 2.43, "dimensions_of_bonding": 3, "is_polar": true, "nearest_neighbours_Å": {"Ge–Br": 2.6, "Ag–Br": 2.73, "Sn–Br": 2.81}, "neighbours": {"Ag1": "6 Br (3 at 2.80 and 3 at 2.93 Å) [AgBr₆ octahedron, angles 83 to 96°]", "Ag2": "6 Br (3 at 2.73 and 3 at 3.06 Å) [AgBr₆ octahedron, uneven bonds, angles 75 to 105°]", "Sn": "6 Br (3 at 2.81 and 3 at 3.20 Å)", "Ge": "6 Br (3 at 2.60 and 3 at 3.14 Å) [GeBr₃ trigonal pyramid]", "Br1": "2 Ag at 2.73 and 2.93 Å, 1 Sn at 2.81 Å and 1 Ge at 3.14 Å", "Br2": "1 Ge at 2.60 Å, 2 Ag at 2.80 and 3.06 Å and 1 Sn at 3.20 Å"}, "shortest_distances_of_other_pairs_Å": {"Ag–Sn": 3.6, "Ag–Ge": 3.67}, "lowest_mixture_of_other_formulas": [{"formula": "AgBr", "space_group": "Fm-3m", "share_of_atoms": 0.4, "formation_energy_eV_per_atom": -0.436, "structure_is_from": "the Materials Project"}, {"formula": "GeBr2", "space_group": "P2_1/c", "share_of_atoms": 0.3, "formation_energy_eV_per_atom": -0.563, "structure_is_from": "the Materials Project"}, {"formula": "SnBr2", "space_group": "Pnma", "share_of_atoms": 0.3, "formation_energy_eV_per_atom": -0.832, "structure_is_from": "the Materials Project"}], "energy_above_that_mixture_meV_per_atom": 37}, "notes_on_the_results": {"notes": ["DFT reaches this structure both by itself and after a learned potential has taken the relaxation's first steps. No distortion of lower symmetry was looked for, except any that an order of spins or orbitals brings, so the crystal may be unstable against one.", "Through its 6 Br, Ag1 shares a face with 1 Sn, edges with 3 Ge, and corners with 6 Ag (Ag–Br–Ag 131 to 142°) and 3 Sn. Through its 6 Br, Ag2 shares a face with 1 Ge, edges with 3 Sn, and corners with 6 Ag (Ag–Br–Ag 131 to 142°) and 3 Ge. Through its 6 Br, Sn shares a face with 1 Ag, edges with 3 Ag, and corners with 3 Ag and 6 Ge. Through its 6 Br, Ge shares a face with 1 Ag, edges with 3 Ag, and corners with 3 Ag and 6 Sn.", "The formation energy is relative to fcc Ag, grey Sn, diamond Ge and solid Br₂.", "No moments survive from a start with parallel spins.", "The band gap is indirect, from Γ to a point near k = (0.23, −0.23, 0.27). At their nearest, the two edges' k-points lie 0.24 Å⁻¹ apart. The least direct gap lies at a point near k = (0.01, 0.09, 0.05). Here k is in the reciprocal axes of the conventional cell."], "on_the_method": {"known_error": "On compounds with a large volume per atom in our tests, it missed measured formation enthalpies by 0.06 eV per atom and volumes by 1.7% on average. Its competing phases and elements may have used any of our builds. Put on one zero, their energies agreed within 0.13 meV per atom in nine of ten, but about one magnetic run in fifty ended in another state."}}, "run_times": {"relaxation_and_ground_state": ["The learned potential PET-MAD, first guess at the structure, which DFT may not use (10 atoms): 14 s on 4 vCPUs (AMD EPYC).", "r²SCAN+rVV10 single point, 4 runs (10 atoms): from 12 s (25 k-points) to 22 s (5×5×5 k-mesh) on 4 vCPUs (Intel Xeon), summing to 76 s.", "r²SCAN+rVV10 relaxation, 2 runs (10 atoms): 26 s (25 k-points, 6 steps) and 53 s (3×3×3 k-mesh, 11 steps) on 4 vCPUs (Intel Xeon).", "r²SCAN+rVV10 single point with band energies (10 atoms, 50 k-points, bands at 41 k-points): 14 s on 16 vCPUs (Intel Xeon).", "r²SCAN+rVV10 single point with band energies, 4 runs (10 atoms, 50 k-points): from 19 s (bands at 15 k-points) to 31 s (bands at 30 k-points) on 4 vCPUs (Intel Xeon), summing to 97 s.", "r²SCAN+rVV10+SOC single point with band energies (10 atoms, 25 k-points, bands at 9 k-points): 9 s on 16 vCPUs (Intel Xeon).", "Together these used 24 vCPU-minutes."]}}